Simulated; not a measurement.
{"formula": "Sr2Ru2Ga2C", "space_group": "C2/m", "property": "orbital make-up of the electronic states", "method": {"name": "r²SCAN, with Löwdin's projections of the states", "program": "our DFT code", "known_error": "In our tests on 61 crystals, our DFT code and VASP agreed within 0.05 eV on a centre and 1 point on a share nine times in ten, but another choice of orbitals often changes a share by 10 to 60% of itself, and typically moves a centre by 0.1 eV, or by 0.3 for an early metal's d and 0.7 for a metal's p."}, "notes": ["Our DFT code projects the states on free atoms' orbitals, made orthogonal by Löwdin's method, and our own script averages over energy, so counts and shares are approximate.", "A shell's centre is the mean energy of the middle 80% of its filled states, over all its element's atoms, and its marks are the means around their 10% and 90% points. Its count includes its share of the bonds, so a formally empty shell has one too.", "Energies are from the Fermi level, and states are counted down to −12 eV, or −17 for Ga 4s, Ga 4p and C 2p. A shell may have gaps between its marks, so its centre is a mean and needn't be a level. Weight in a distant band can pull a mark far out, and the centre too.", "Densities of states are of both spins, and are converged to about 5%, except beside narrow peaks and in dips. Those at the Fermi level are averaged over about 0.1 eV, so beside a steep edge they take in its tail.", "The rest of the states lies in shells that aren't named, such as most elements' outer s, or in no orbital, as between the atoms. Most metals' empty p shells aren't projected on, so their neighbours' counts and shares take in part of that weight.", "The empty d shell of Sr is projected on for the shares, and not for the counts.", "The d shell of Sr is wide enough to take in part of the neighbours' states, so its weight at the Fermi level can be too high."], "values": {"filled_shells": {"Ru 4d": {"electrons_per_atom": 7.4, "centre_eV": -2.4, "lower_mark_eV": -5.0, "upper_mark_eV": -0.8}, "Ga 4s": {"electrons_per_atom": 1.4, "centre_eV": -6.25, "lower_mark_eV": -7.3, "upper_mark_eV": -2.8}, "Ga 4p": {"electrons_per_atom": 2.4, "centre_eV": -1.9, "lower_mark_eV": -4.0, "upper_mark_eV": -0.4}, "C 2p": {"electrons_per_atom": 3.1, "centre_eV": -3.97, "lower_mark_eV": -4.8, "upper_mark_eV": -1.4}}, "states_at_the_fermi_level_per_eV_per_atom": 0.61, "mean_states_per_eV_per_atom_in_ranges_from_the_fermi_level": {"−1.5 to 0 eV": 0.7, "−0.3 to 0 eV": 0.46, "0 to 0.3 eV": 0.54, "0 to 1.5 eV": 0.4}, "shares_at_the_fermi_level_percent": {"Ru 4d": 36, "Ga 4p": 25, "Sr 4d": 24, "C 2p": 5, "Ga 4s": 3, "the rest": 7}, "states_at_the_fermi_level_per_eV_per_atom_of_its_element": {"Sr 4d": 0.51, "Ru 4d": 0.77, "Ga 4s": 0.057, "Ga 4p": 0.54, "C 2p": 0.23}}, "structure": {"cell": {"a": 11.515, "b": 4.34, "c": 7.595, "beta": 130.02}, "sites": [["Sr", "4i", 0.4384, 0, 0.6968], ["Ru", "4i", 0.1901, 0, 0.0838], ["Ga", "4i", 0.1806, 0, 0.7453], ["C", "2a", 0, 0, 0]], "relaxed_in": "r²SCAN", "starting_structure": "a calculated one from the Alexandria database"}, "ground_state": {"method": "r²SCAN", "program": "our DFT code", "energy_above_hull_meV_per_atom": 0, "magnetic_order": "none"}, "notes_on_the_results": {"notes": ["Within 1.5 eV of the Fermi level the density of states, per eV and atom and averaged over about 0.1 eV, is highest (1.47) at the lower end of that range. Within 1.5 eV of the Fermi level it is lowest (0.27) at +0.85 eV."]}, "run_times": {"this_property": ["Our DFT code, r²SCAN single point with density of states, 2 runs (7 atoms, 9×9×9 k-mesh, 17×17×17 k-mesh for the density of states): 46 to 51 s each on 16 vCPUs (AMD EPYC).", "Of these, the runs added for the analysis of the shells (methods run: r²SCAN) used 14 vCPU-minutes.", "Of these, the runs added for the analysis of the Fermi level (methods run: r²SCAN) used 12 vCPU-minutes.", "A calculation may also rest on runs that weren't added for it."]}}